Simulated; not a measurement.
{"fragment": "Pt(cyclo[CH2CH2CHCHCH2CHCHCH])(CH3)2", "formula": "PtC10H17", "face": "PtSi(011)", "about": "Part of a network of reactions for the thermal atomic layer deposition of PtSi on itself. The slab was cut from the crystal at rev-vdW-DF2's lattice (a = 5.657, b = 3.626, c = 5.967 Å), and is 8.2 Å thick, with its lowest 50% of atoms held and Si outermost. In rev-vdW-DF2 it had the lowest surface energy of 37 endings of 9 low-index faces that aren't polar, each in its smallest cell, at chemical potentials midway between those of the film's equilibria with its two neighbouring solids. In rev-vdW-DF2's tests of this slab with Cl, CO and an adatom, a finer k-mesh than the energies' moved an energy of adsorption by up to 0.02 eV (1.4%), and more held layers by 0.11 eV (9.7%), where the percentages are of those energies' mean size.", "method": "Plane-wave PAW DFT. rev-vdW-DF2 made the structures and vibrations, from starts that learned potentials proposed, and r²SCAN+rVV10, optB88-vdW and RPBE are single points on those structures. optB88-vdW is close kin to rev-vdW-DF2, so their agreement shows little, and RPBE has no dispersion, so it binds large fragments too weakly. A star marks what is adsorbed. Each fragment is alone in its cell on a clean face, where a film that grows is crowded and rough. Energies are electronic, with no zero-point energy unless they say so. The slab is Pt48Si48, with its lowest 48 atoms held, in a cell of 1.58 nm² by 27.5 Å, with a dipole correction. Its k-mesh is 2×2 shifted for structures and 2×2 shifted for energies, which are extrapolated from a Gaussian smearing of 0.2 eV. Each energy had a search for lower electronic states. rev-vdW-DF2's also tested for a magnet, and the other methods have spin only where it found one. Free molecules and solids were relaxed in rev-vdW-DF2 too, in cells and meshes of their own, and each method has one cutoff for them and the slab. Atoms count as bonded within 1.22 times the sum of their covalent radii plus 0.1 Å, and hollows of different stacking aren't told apart. Wavenumbers are with the slab held still, so by the reduced mass the stretch of a bond to one of its atoms is too low, by up to about half where that atom is much the lighter.", "search": "The learned potential PET-MAD relaxed 112 starts, which were made by docking it at random sites. It then tried 96 changes to the lowest. Another learned potential relaxed 144 more starts. DFT relaxed 3 of the proposed structures.", "known_errors": ["Against 9 binding energies of H, O and small molecules on Ru, Rh and Ir, derived from measurements, the mean absolute error was 0.33 eV (29% of the mean size) in rev-vdW-DF2, 0.49 (43%) in r²SCAN+rVV10, 0.33 (29%) in optB88-vdW and 0.29 (25%) in RPBE. In rev-vdW-DF2, all of them were too strong. RPBE's error is mostly that of NH₃ and two alkanes, which it binds too weakly or not at all. In rev-vdW-DF2, 7 differences between them of over 0.2 eV (0.61 on average) were 25% off, and 100% had the right sign. So rev-vdW-DF2 missed our pass mark (0.2 eV and 25%, with differences under 50% off and 85% right in sign). Trends between faces are barely tested. No measured case had a halogen, a precursor or a large ligand, or was on Mo or a compound.", "In all 26 whole reactions that were checked against tabulated enthalpies (of metal halides, carbonyls and RuO₄), all four methods put the way from the gaseous precursor to the film too far uphill, by a mean 1.6 to 1.9 eV a molecule (47% to 57% of the mean size). Their spread doesn't show this error, and how it's shared among the steps is unknown.", "A random 75 early fragments were searched again, about three times as hard and from another seed. In rev-vdW-DF2 that found a state over 0.1 eV lower (3% of a mean formation energy) in 6 of them, by at most 0.8 eV. The larger ones among them had had about 50 to 65 starts on PET-MAD, where later ones have 112."], "first_starts_that_became_something_else_on_PET-MAD": {"Pt(cyclo[CH2CH2CHCHCH2CHCHCH])(CH3)* + CH3*": 22, "Pt(CH3)2* + cyclo[CH2CH2CHCHCH2CHCHCH]*": 4, "Pt(cyclo[CH(CH3)CHCH2CH2CHCHCH2CH])(CH3)*": 3, "Pt(cyclo[CH2CH2CHCHCHCHCHCH])(CH3)* + CH4*": 3, "others": 9}, "formation_energy_eV": {"reaction": "Pt(solid) + 10 CH4(g) → Pt(cyclo[CH2CH2CHCHCH2CHCHCH])(CH3)2* + 11.5 H2(g)", "rev-vdW-DF2": 8.09, "r²SCAN+rVV10": 8.84, "optB88-vdW": 7.93, "RPBE": 11.05, "range": "3.12 eV, 35% of their mean size (0.91 eV without RPBE)", "signs": "agree"}, "in_rev-vdW-DF2": {"bonded": "Pt to 1 Si; C to 1 Si", "bonds_to_the_slab_Å": {"Pt1–Si(s)": [2.47], "C12–Si(s)": [1.93]}, "own_bonds_Å": {"Pt1–C2": 2.08, "Pt1–C6": 2.09, "Pt1–C10": 2.38, "C10–C12": 1.51, "C12–C14": 1.55, "Pt1–C17": 2.38, "C14–C17": 1.52, "Pt1–C19": 2.27, "C17–C19": 1.39, "C19–C21": 1.51, "C21–C24": 1.54, "Pt1–C27": 2.28, "C10–C27": 1.39, "C24–C27": 1.52}, "bader_charge_e": -0.6, "bader_charges_e": {"Pt1": 0.15, "C2": -0.13, "C6": -0.13, "C10": -0.08, "C12": -0.59, "C14": 0.04, "C17": -0.08, "C19": -0.07, "C21": 0.05, "C24": 0.05, "C27": -0.08}, "work_function_eV": {"clean": 5.07, "with_it": 3.91}, "largest_move_of_a_slab_atom_Å": 0.09, "poses_and_their_eV_above_it_on_the_structures_mesh": [["Pt to 1 Si; C to 1 Si", 0.0], ["Pt to 1 Si; C to 1 Si", 0.02], ["Pt to 1 Si; C to 1 Si", 0.09]], "structure_Å": "Pt1 0.00 0.00 2.48; C2 1.90 -0.84 2.40; H3 2.57 -0.32 1.71; H4 1.83 -1.90 2.09; H5 2.31 -0.78 3.42; C6 1.01 1.81 2.69; H7 1.22 1.89 3.77; H8 1.96 1.84 2.13; H9 0.39 2.66 2.38; C10 -1.14 -2.09 2.39; H11 -0.47 -2.74 1.81; C12 -2.53 -1.90 1.83; H13 -3.15 -2.75 2.14; C14 -3.22 -0.58 2.27; H15 -3.77 -0.75 3.21; H16 -3.98 -0.30 1.52; C17 -2.30 0.62 2.45; H18 -2.37 1.39 1.67; C19 -1.69 0.98 3.64; H20 -1.37 2.02 3.73; C21 -1.75 0.21 4.94; H22 -2.67 0.49 5.48; H23 -0.91 0.55 5.57; C24 -1.68 -1.32 4.78; H25 -2.68 -1.74 4.60; H26 -1.33 -1.75 5.73; C27 -0.74 -1.78 3.68; H28 0.21 -2.21 4.01; Si(s) 0.05 0.44 0.04; Si(s) -2.40 -2.07 -0.09"}, "run_times": ["a search for a fragment's poses with the learned potential PET-MAD (124 atoms): 962 s on 16 vCPUs (AMD EPYC).", "relaxations with a learned potential, and not DFT (124 atoms): 40 s on one shared H100.", "rev-vdW-DF2 relaxation of a slab, 4 runs (96 to 124 atoms): 43 to 792 s each on 16 vCPUs (AMD EPYC, Intel Xeon).", "rev-vdW-DF2 single point on a slab, with a search for lower electronic states, 3 runs (96 to 124 atoms): 36 to 480 s each on 16 vCPUs (AMD EPYC, Intel Xeon).", "r²SCAN+rVV10 single point on a slab, with a search for lower electronic states, 2 runs (96 to 124 atoms): 139 to 621 s each on 16 vCPUs (AMD EPYC, Intel Xeon).", "optB88-vdW single point on a slab, with a search for lower electronic states, 2 runs (96 to 124 atoms): 39 to 50 s each on 16 vCPUs (AMD EPYC).", "RPBE single point on a slab, with a search for lower electronic states, 2 runs (96 to 124 atoms): 25 to 134 s each on 16 vCPUs (AMD EPYC, Intel Xeon).", "rev-vdW-DF2 force constants of an adsorbate by finite differences in the DFT code, 5 runs (124 atoms): 663 to 1,006 s each on 16 vCPUs (AMD EPYC)."]}